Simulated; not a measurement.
{"formula": "Sc2GaF9", "space_group": "P-3m1", "property": "effective masses", "method": {"name": "r²SCAN without spin–orbit coupling or phonons, as the bare bands' conductivity masses, averaged over each edge's carriers at 300 K", "program": "The DFT code and BoltzTraP2 26.3.1"}, "notes": ["A carrier's mass is the harmonic mean over directions.", "The distance to the next band is the least at one k-point, among the states within 0.1 eV of the edge.", "The remaining notes are on the crystal's structure and ground state.", "The gap of a halide in r²SCAN is typically 25 to 35% too narrow, by our tests."], "caution": "Some of these results are doubtful; see the notes after them.", "structure": {"cell": {"a": 5.568, "c": 6.831}, "sites": [["Sc", "2d", "1/3", "2/3", 0.3244], ["Ga", "1a", 0, 0, 0], ["F", "3f", 0.5, 0, 0.5], ["F", "6i", 0.1603, 0.8397, 0.1582]], "relaxed_in": "r²SCAN", "starting_structure": "a calculated one, made by putting other elements into a structure from the Materials Project or the Crystallography Open Database and relaxing it with the learned potential PET-OMat"}, "values": {"electron_mass_mₑ": 6.5, "electron_masses_by_direction_mₑ": {"in the ab plane": 4.6, "along c": 30}, "electron_density_of_states_mass_mₑ": 16, "effective_density_of_conduction_states_at_300_K_per_cm3": 1.7e+21, "conduction_bottom_at": "Γ", "distance_to_the_next_conduction_band_eV": 0.0, "hole_mass_mₑ": 3.9, "hole_masses_by_direction_mₑ": {"in the ab plane": 3.9, "along c": 3.9}, "hole_density_of_states_mass_mₑ": 17, "effective_density_of_valence_states_at_300_K_per_cm3": 1.7e+21, "valence_top_at": "A", "distance_to_the_next_valence_band_eV": 0.0}, "ground_state": {"method": "r²SCAN", "program": "dft", "energy_above_hull_meV_per_atom": 5, "magnetic_order": "none"}, "notes_on_the_results": {"notes": ["Three bands meet at the valence top."], "on_the_method": {"known_error": "We have no test on bands as narrow as its electrons' and holes', whose masses depend strongly on the functional, and whose real carriers often hop as small polarons."}}, "run_times": {"this_property": ["r²SCAN single point with band energies, 2 runs (12 atoms, 4×4×4 k-mesh): 5 s (bands at 1 k-point) and 11 s (bands at 38 k-points) on 4 vCPUs (AMD EPYC).", "r²SCAN single point with band energies, 5 runs (12 atoms, 4×4×4 k-mesh): from 8 s (bands at 266 k-points) to 14 s (bands at 320 k-points) on 16 vCPUs (AMD EPYC), summing to 50 s.", "BoltzTraP2, band interpolation and Boltzmann transport (12 atoms, 11 bands, 613 irreducible k-points): 29 s on 4 vCPUs (Intel Xeon).", "Together these used 16 vCPU-minutes."]}}